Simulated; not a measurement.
{"formula": "Ca3Zn4Al7", "space_group": "C2/m", "property": "plasma frequency and Fermi velocity", "method": {"name": "r²SCAN", "program": "The DFT code and BoltzTraP2 26.3.1", "known_error": "In our tests on 28 metals, its plasma frequencies missed the measured ones by 13% in the median and were mostly too high, most of all in the magnets Fe and FeSn, at 1.7 and 2.6 times the measured."}, "notes": ["BoltzTraP2 interpolated the bands from 1662 irreducible k-points. The sums over the Fermi surface are at 300 K, without spin–orbit coupling. The plasma frequency is Drude's, unscreened. All electrons are taken to have one mean free path λ, which isn't calculated. Correlations that make electrons heavier are left out."], "values": {"plasma_frequency_eV": 4.4, "rms_fermi_velocity_1e5_m_per_s": 6.6, "resistivity_times_mean_free_path_1e-16_ohm_m2": 17.8, "lowest_plasma_frequency_eV": 3.75, "highest_plasma_frequency_eV": 5.11, "resistivity_times_mean_free_path_along_best_axis_1e-16_ohm_m2": 13.8, "resistivity_times_mean_free_path_along_worst_axis_1e-16_ohm_m2": 23.0}, "structure": {"cell": {"a": 15.932, "b": 4.244, "c": 9.896, "beta": 127.03}, "sites": [["Ca", "2a", 0, 0, 0], ["Ca", "4i", 0.3073, 0, 0.3021], ["Zn", "4i", 0.1272, 0, 0.8427], ["Zn", "4i", 0.3419, 0, 0.7267], ["Al", "2c", 0, 0, 0.5], ["Al", "4i", 0.1571, 0, 0.4261], ["Al", "4i", 0.3323, 0, 0.9809], ["Al", "4i", 0.4934, 0, 0.6997]], "relaxed_in": "r²SCAN", "starting_structure": "a calculated one from the Alexandria database"}, "ground_state": {"method": "r²SCAN", "program": "dft", "energy_above_hull_meV_per_atom": 47, "magnetic_order": "none"}, "notes_on_the_results": {"notes": ["The plasma frequency is 5.11 eV along b, 4.24 at 7° from a and 3.75 at 7° from the normal to the ab plane, with a root mean square of 4.40. On their own k-mesh, these sums have 0.32 states per eV and atom at the Fermi level.", "The resistivity times λ is 13.8 × 10⁻¹⁶ Ω m² along b, 19.2 at 8° from a and 23.0 at 8° from the normal to the ab plane, with a harmonic mean of 17.8."]}, "run_times": {"this_property": ["r²SCAN single point with band energies, 7 runs (14 atoms, 160 k-points): from 11 s (bands at 85 k-points) to 46 s (bands at 1,662 k-points) on 16 vCPUs (AMD EPYC), summing to 2.5 min.", "BoltzTraP2, band interpolation and Boltzmann transport, 4 runs (14 atoms, 8 bands): from 4 s (85 irreducible k-points) to 18 s (1,662 irreducible k-points) on 4 vCPUs (AMD EPYC), summing to 32 s.", "Together these used 43 vCPU-minutes."]}}